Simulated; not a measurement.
{"formula": "CsPbCl3", "space_group": "Pm-3m", "property": "refractive index and optical absorption", "method": {"name": "r²SCAN with spin–orbit coupling, by independent particles, with the shift that would give HSE06's gap without the coupling, and without excitons, local fields or phonons", "program": "dft", "known_error": "In our tests it missed 15 measured gaps of compounds of Tl, Pb or Bi by 0.4 eV on average, mostly too low, and eight refractive indices were 4% too high."}, "notes": ["Each transition is smeared by 0.1 eV, which limits how well an onset is placed.", "If this is a halide perovskite, its gap with the coupling is far too narrow: in our tests by 0.5 eV with germanium, and in static cubic cells by 1.1 to 2.1 with tin and 1.5 with lead.", "The remaining notes are on the crystal's structure and ground state.", "A real form can lie above another if it is made at high pressure or temperature. DFT can also misrank two forms, as r²SCAN puts rutile above anatase, and hcp Co above bcc.", "Without spin–orbit coupling, the gap in r²SCAN+rVV10 of a halide of Tl or Pb is typically about 10% too narrow.", "With spin–orbit coupling a gap in r²SCAN+rVV10 is usually too narrow, so it needn't be nearer the real one than the gap without."], "caution": "Some of these results are doubtful; see the notes after them.", "values": {"refractive_index_at_long_wavelengths": 2.0, "electronic_permittivity": 4.0, "refractive_index_at_589_nm": 2.13, "abbe_number": null, "onset_of_direct_absorption_at_1_per_μm_eV": 1.5, "onset_above_band_gap_eV": 0.12, "onset_of_direct_absorption_at_10_per_μm_eV": 3.04, "direct_absorption_at_589_nm_per_μm": 2.7, "efficiency_of_an_ideal_solar_cell_0.5_μm_thick_by_direct_absorption_percent": 27.9}, "structure": {"cell": {"a": 5.627}, "sites": [["Cs", "1a", 0, 0, 0], ["Pb", "1b", 0.5, 0.5, 0.5], ["Cl", "3c", 0, 0.5, 0.5]], "relaxed_in": "r²SCAN+rVV10", "starting_structure": "a calculated one from the Materials Project"}, "ground_state": {"method": "r²SCAN+rVV10", "program": "dft", "energy_above_hull_meV_per_atom": 27, "magnetic_order": "none"}, "notes_on_the_results": {"notes": ["Every transition is moved up by 0.31 eV, which without the coupling would make the least direct gap 2.65 eV, as in HSE06. The coupling narrows r²SCAN's least direct gap by 1.28 eV, to 1.07 eV, which the shift makes 1.38 eV. It narrows r²SCAN's band gap by 1.28 eV, and the same change turns the 2.65 eV in HSE06 into 1.38 eV.", "Up to 8 eV, the mean ε₂, smoothed, has a peak of 3.6 at 4.9 eV.", "Light of 589 nm lies above the direct gap, so the index there is the real part of a complex one, which we haven't tested and which can change fast with the wavelength. The index rises by 0.0789 from 656 to 486 nm, for an Abbe number of 14.3, which doesn't count, since the crystal absorbs at or near those wavelengths.", "Sunlight (AM1.5G) offers 33.8 mA/cm² above the band gap of 1.38 eV, of which a film 500 nm thick on a mirror, with no reflection at its front, absorbs 28.2. With only the radiative loss of a perfect absorber with that gap, a film's efficiency would be 27.9%.", "Without the coupling, by the same functional and shift, absorption would reach 1 per μm at 2.67 eV, which is 0.02 eV above its band gap of 2.65 eV; the index at 589 nm would be 2.03; a film's efficiency would be 9.0%.", "The remaining notes are on the crystal's structure and ground state.", "Another structure of this formula, one built by analogy with a form of CsPbBr₃, in space group Pnma, lies 17 meV per atom below the crystal."]}, "run_times": {"this_property": ["r²SCAN single point, 2 runs (5 atoms): 5 s (54 k-points) and 6 s (256 k-points) on 4 vCPUs (AMD EPYC).", "r²SCAN single point with band energies, 2 runs (5 atoms, 54 k-points): 6 s (bands at 11 k-points) and 8 s (bands at 36 k-points) on 4 vCPUs (AMD EPYC).", "HSE06 single point (5 atoms, 54 k-points): 7 s on 16 vCPUs (AMD EPYC).", "r²SCAN+SOC single point with band energies (5 atoms, 54 k-points, with a search for the band edges over many further k-points): 6 s on 16 vCPUs (AMD EPYC).", "r²SCAN+SOC single point with independent-particle optics (5 atoms, 5×5×5 k-mesh, 30×30×30 k-mesh for the optics, 62 empty bands): 13 min on 16 vCPUs (AMD EPYC).", "r²SCAN single point with independent-particle optics (5 atoms, 5×5×5 k-mesh, 30×30×30 k-mesh for the optics, 31 empty bands): 83 s on 16 vCPUs (AMD EPYC).", "r²SCAN single point with independent-particle optics (5 atoms, 5×5×5 k-mesh, 31 empty bands): 17 s on 4 vCPUs (AMD EPYC).", "Together these used 3.9 vCPU-hours."]}}